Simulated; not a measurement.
{"formula": "RaAc2PtO5", "space_group": "P4/mbm", "property": "electric field gradients and quadrupole couplings", "method": {"name": "r²SCAN", "program": "dft", "known_error": "In our tests on 74 crystals, 83 quadrupole couplings of various elements lay typically 10% from the measured ones, and within 25% four times in five, though small ones can be far off."}, "notes": ["The gradients are for atoms at rest. Vzz is the tensor's principal value of largest size. A coupling is the size of eQVzz/h, for the isotope's tabulated quadrupole moment Q (Stone, IAEA, INDC(NDS)-0833, 2021). A site's number counts its element's sites in the structure's order.", "Spin–orbit coupling is left out, which can move the gradients at and beside Pt. In our tests it moved some heavy elements' by next to nothing, and Bi's in Bi₂Se₃ by over half.", "We haven't compared a gradient at Ra and Ac with measurement, so the known error doesn't cover it.", "The remaining notes are on the crystal's structure and ground state.", "Nearly all the compounds of Ra from which the hull is built are copies of like elements' compounds, so a missing competing phase is likelier than usual.", "In our tests on compounds of Rh, Ir, Pd, Pt or Au with oxygen or a halogen, the gap in r²SCAN was typically 30 to 50% narrower than HSE06's, which may itself be too wide.", "With spin–orbit coupling a gap in r²SCAN is usually too narrow, so it needn't be nearer the real one than the gap without."], "structure": {"cell": {"a": 7.162, "c": 6.03}, "sites": [["Ra", "2a", 0, 0, 0], ["Pt", "2d", 0, 0.5, 0], ["Ac", "4h", 0.1752, 0.6752, 0.5], ["O", "2b", 0, 0, 0.5], ["O", "8k", 0.3617, 0.8617, 0.2434]], "relaxed_in": "r²SCAN", "starting_structure": "a guess, made by putting other elements into another crystal's structure, with its cell estimated from like compounds, by learned potentials and a fit to DFT's volumes"}, "values": {"sites": {"Ra": {"Vzz_1e21_V_per_m2": -11.1, "asymmetry": 0.0}, "Pt": {"Vzz_1e21_V_per_m2": null}, "Ac": {"Vzz_1e21_V_per_m2": 20.3, "asymmetry": 0.19}, "O1": {"Vzz_1e21_V_per_m2": 0.88, "asymmetry": 0.0, "Vzz_axis": "along c", "isotope": "17O", "quadrupole_coupling_size_MHz": 0.545, "highest_NQR_line_MHz": 0.163}, "O2": {"Vzz_1e21_V_per_m2": 8.16, "asymmetry": 0.11, "Vzz_axis": "towards a neighbouring Pt", "isotope": "17O", "quadrupole_coupling_size_MHz": 5.05, "highest_NQR_line_MHz": 1.51}}}, "ground_state": {"method": "r²SCAN", "program": "dft", "energy_above_hull_meV_per_atom": 0, "magnetic_order": "none"}, "notes_on_the_results": {"notes": ["In 10²¹ V/m², Vzz comes out as +17.4 (asymmetry 0.20) at Pt. That isn't given as a value, since it's what is left of large parts that cancel, on which our codes have disagreed.", "By Löwdin's projections, O1's p orbital along the axis of Vzz holds 1.64 electrons, and the two across it 1.63 each on average; O2's p orbital along the axis of Vzz holds 1.50 electrons, and the two across it 1.69 each on average. These counts move charge from anions to cations, so they compare only between sites with like neighbours, and to about 0.03 electron. In our tests an imbalance of under 0.2 electron followed the gradient poorly."]}, "run_times": {"this_property": ["r²SCAN single point with electric field gradients (18 atoms, 128 k-points): 18 s on 4 vCPUs (AMD EPYC).", "r²SCAN single point (18 atoms, 128 k-points): 27 s on 4 vCPUs (AMD EPYC).", "Together these used 3.0 vCPU-minutes."]}}